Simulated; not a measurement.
{"material": "P4/mmm CuAu(101) on I4₁/a NbO₂(100)", "family": "metals on semiconductors and insulators", "design": {"substrate": "NbO2", "film": "CuAu", "fit": 1}, "method": "One abrupt interface between two stoichiometric slabs in vacuum, at 0 K, with the film strained to the substrate. Indices are on the axes of each space group's standard setting. Each crystal was relaxed beforehand in r²SCAN+rVV10 in VASP. The learned potential PET-MAD ranked its faces and endings, and with D3 chose the arrangement, and but for magnetic metals and some other magnets set the film's thinning and inner displacements and each slab's far face, which DFT holds as they are. r²SCAN+rVV10 in our DFT code (PAW, 480 eV, dipole correction) relaxed up to 6 Å on each side of the interface, and the same atoms of each slab alone, for up to three pairs of endings. The values are those of the pair with the highest work of separation less the cost of its two cuts, which is the potential's less what the bare slabs gain in DFT. Band edges are those of the unstrained bulk crystals in HSE06, plus any spin–orbit shift from r²SCAN in VASP, lined up by the atoms' potentials in each slab's middle, and followed to the interface along any field there.", "check_against_measurements": {"summary": "The barriers were compared with published measurements on 249 pairs, whatever face was measured and with a pair's two barriers related by its measured gap, and were 0.45 eV off for electrons and 0.53 for holes (root mean square), with the largest misses on wide gaps. Their differences between two substrates under one metal beat predicting none, though for electrons only narrowly without the gaps of over 5 eV, but those between two metals on one substrate didn't: they were 0.44 eV off against 0.38, though 70% of those measured at 0.2 eV or more had the right sign. The works were compared with those of 62 pairs, mostly from liquid drops on ceramics or glass and then raised by 28% (the median by which the solid metals' calculated surface energies exceed their liquids' measured surface tensions), and were 0.76 J/m² too high on average, most of all on nitrides, SiC and diamond, and their differences were worse than predicting none (1.04 against 0.54 J/m²). The dipole is unchecked. Where two metals' barriers were calculated to differ by 0.65 eV or more, the measured difference was typically a third of that, so a ranking of metals is the calculation's, and may not hold in real contacts. The 25 electron barriers that were calculated at 0.6 eV or less, with 1.5 eV or more for holes, were 0.5 eV too low on average. About a fifth of the library was added after this comparison: most of its magnets, ordered alloys and semimetals, every crystal of over 24 atoms, and those with Pr, Nd or a noble gas. Eleven electron barriers with those metals, seven of them Cr's, were then 0.77 eV off, or 0.43 without Cr on BN, which was 2.2 eV too low. Three more were stopped unfinished.", "properties": {"electron barrier": {"bar": "missed, with an error in a change of substrate of 0.63 eV, against a bar of 0.40 and 1.31 for predicting no change", "least_change_taken_as_resolved": "0.65 eV"}, "hole barrier": {"bar": "missed, with an error in a change of substrate of 0.80 eV, against a bar of 0.40 and 1.71 for predicting no change", "least_change_taken_as_resolved": "0.8 eV"}}, "failed": {"a barrier's change between two metals on one substrate": "an error of 0.44 eV, against a bar of 0.40 and 0.38 for predicting no change", "work of separation": "an error in a change of 1.04 J/m², against a bar of 0.45 and 0.54 for predicting no change"}}, "warnings": ["Only those faces of NbO₂ that have small cells were tried, so it may have one of lower energy.", "Nothing tests how far the two crystals would react in time, or whether this interface could be grown. Other faces, endings or oxygen contents can give very different values."], "caution": "Some of these results are doubtful; see the notes after them.", "substrate": {"formula": "NbO2", "space_group": "I4_1/a", "face": "(100)", "cells_in_the_ending": 1, "outer_planes_before_relaxing": "O₄, Nb₈O₈ at 1.5 Å, O₄ at 3.0 Å", "on_the_relaxed_bare_face": "each element's outermost atom lies at a depth of 0.0 Å for O and 1.1 Å for Nb", "hse06_gap_eV": 1.52, "r2scan_rvv10_gap_without_spin_orbit_coupling_eV": 0.72, "spin_orbit_coupling_included": true, "bare_ionisation_energy_eV": 4.88, "bare_electron_affinity_eV": 3.36}, "film": {"formula": "CuAu", "space_group": "P4/mmm", "face": "(101)", "cells_in_the_ending": 1, "outer_planes_before_relaxing": "CuAu, CuAu at 2.2 Å", "on_the_relaxed_bare_face": "each element's outermost atom lies at a depth of 0.0 Å for Au and 0.1 Å for Cu", "note": "The lattice lengths are the unstrained crystal's, and the bare levels the strained film's.", "bare_work_function_eV": 4.95}, "fit": "6 cells of CuAu(101) on 1 of NbO₂(100), with [010] along [001], in 81.9 Å² and 264 atoms; the film is strained by +3.3% and +1.7% in the plane and −2.6% along its normal", "values": {"electron_barrier_eV": 0.48, "hole_barrier_eV": 1.04, "work_of_separation_J_per_m2": 0.97, "shortest_distance_across_A": 2.0, "interface_dipole_eV": 1.11}, "standard_errors": {"work_of_separation_J_per_m2": 0.01, "electron_barrier_eV": 0.03, "hole_barrier_eV": 0.03, "interface_dipole_eV": 0.03}, "definitions": {"electron_barrier_eV": "The substrate's conduction edge less the Fermi level.", "hole_barrier_eV": "The Fermi level less the substrate's valence edge.", "work_of_separation_J_per_m2": "The energy to part the interface into two relaxed slabs, with the film still strained.", "shortest_distance_across_A": "The shortest distance between an atom of the substrate and one of the film.", "interface_dipole_eV": "How far joining raises the film's levels against the substrate's, from where a common vacuum level puts them.", "standard_errors": "Rough allowances for tied endings, a field in a slab, charge in r²SCAN's bands or a semimetal's gap on the k-mesh. They aren't statistical, and leave out the method's own error."}, "search": ["the learned potential PET-MAD, with D3's dispersion, relaxed 32 placings of 2 pairs of endings, and has a work of separation of 1.08 J/m² for this one", "NbO₂ ends, before relaxing and in one cell of its face, in O₄, Nb₈O₈ at 1.5 Å, O₄ at 3.0 Å", "CuAu ends, before relaxing and in one cell of its face, in CuAu, CuAu at 2.2 Å", "CuAu's (101) is (111) on the fcc-like axes that are often used for it"], "other_endings": ["in the same DFT with NbO₂ ending in another arrangement of the same planes, which ranks 0.00 J/m² behind: electron barrier 0.54 eV, hole barrier 0.98 eV, dipole +1.05 eV and work of separation 0.95 J/m², with a bare ionisation energy of 4.89 eV for NbO₂ and Cu–O nearest across (its joined cell's furthest atom, of O, moved 0.47 Å; less sure, for a field in a slab and states deep in a bare slab's gap)", "another pair of endings ties with the first, in this ranking or in the potential's alone, so its values could have come first"], "bonding": "shortest distance across 2.00 Å (Cu–O, the film's atom first); contacts within 1.17 times their covalent radii and 0.7 Å of both atoms' shortest: Cu–O 4.9 per nm² at 2.00–2.02 Å, Cu–Nb 2.4 per nm² at 2.78–3.14 Å, Au–Nb 7.3 per nm² at 2.94–3.43 Å", "structure": {"cell_A": [[5.986, 0.0, 0.0], [0.0, 13.685, 0.0], [0.0, 0.0, 53.76]], "symbols": "O O O O Nb Nb O O O O Nb Nb O O Nb Nb O O Nb Nb O O O O O O O O Nb Nb O O Nb Nb O O Nb Nb O O O O Nb Nb O O O O O O O O Nb Nb O O O O Nb Nb O O Nb Nb O O Nb Nb O O O O O O O O Nb Nb Nb Nb O O O O Nb Nb O O O O Nb Nb O O O O O O O O Nb Nb O O O O Nb Nb O O Nb Nb O O Nb Nb O O O O O O O O Nb Nb O O Nb Nb O O Nb Nb O O O O Nb Nb O O O O O O O O Nb Nb O O O O Nb Nb O O Nb Nb O O Nb Nb O O O O O O O O Nb Nb O O Nb Nb O O Nb Nb O O O O Nb Nb O O O O Cu Au Cu Au Cu Au Cu Au Cu Au Cu Au Cu Au Cu Au Cu Au Cu Au Cu Au Cu Au Cu Au Cu Au Cu Au Cu Au Cu Au Cu Au Cu Au Cu Au Cu Au Cu Au Cu Au Cu Au Cu Au Cu Au Cu Au Cu Au Cu Au Cu Au Cu Au Cu Au Cu Au Cu Au Cu Au Cu Au", "substrate_atoms": 192, "positions_from_the_learned_potential_A": [[5.23, 12.0, 7.39], [5.25, 5.16, 7.39], [2.25, 12.0, 7.43], [2.23, 5.16, 7.43], [2.05, 1.74, 8.89], [2.44, 8.58, 8.89], [3.79, 7.15, 8.45], [0.7, 0.31, 8.45], [0.7, 3.18, 8.48], [3.79, 10.02, 8.48], [0.72, 11.84, 8.55], [3.76, 5.0, 8.55], [3.76, 3.04, 8.58], [0.72, 9.89, 8.58], [3.75, 12.17, 8.61], [0.73, 5.33, 8.61], [0.7, 7.28, 8.55], [3.78, 0.44, 8.55], [5.09, 8.58, 9.07], [5.39, 1.74, 9.06], [2.24, 12.02, 10.03], [2.25, 5.17, 10.03], [5.24, 11.98, 10.01], [5.23, 5.14, 10.01], [2.51, 1.6, 10.68], [1.98, 8.46, 10.68], [5.17, 1.68, 10.87], [5.3, 8.52, 10.88], [2.45, 5.07, 12.07], [2.04, 11.92, 12.07], [0.72, 6.39, 12.11], [3.77, 13.23, 12.11], [3.63, 1.47, 12.29], [0.86, 8.32, 12.28], [3.72, 10.56, 12.06], [0.76, 3.72, 12.06], [0.95, 1.76, 12.1], [3.54, 8.6, 12.1], [0.71, 10.39, 12.1], [3.78, 3.54, 12.1], [3.84, 6.62, 12.11], [0.64, 13.47, 12.11], [5.36, 11.9, 12.28], [5.11, 5.06, 12.28], [5.22, 1.72, 13.51], [5.25, 8.56, 13.51], [2.31, 1.71, 13.7], [2.18, 8.55, 13.7], [2.18, 5.14, 14.04], [2.31, 11.98, 14.04], [5.25, 5.13, 14.23], [5.22, 11.97, 14.23], [5.08, 8.56, 15.43], [5.39, 1.72, 15.43], [0.68, 0.17, 15.58], [3.81, 7.01, 15.58], [3.79, 10.09, 15.58], [0.7, 3.25, 15.58], [3.56, 5.0, 15.58], [0.93, 11.84, 15.58], [0.74, 9.93, 15.58], [3.75, 3.09, 15.58], [0.9, 5.28, 15.59], [3.59, 12.12, 15.59], [3.76, 0.36, 15.59], [0.73, 7.2, 15.59], [2.07, 1.71, 15.71], [2.42, 8.55, 15.71], [5.25, 5.13, 16.96], [5.23, 11.97, 16.96], [2.19, 5.13, 17.12], [2.3, 11.98, 17.12], [5.29, 8.55, 17.47], [5.19, 1.71, 17.47], [2.24, 8.56, 17.62], [2.25, 1.71, 17.62], [5.42, 11.97, 18.87], [5.06, 5.13, 18.87], [0.59, 8.4, 19.0], [3.89, 1.56, 19.0], [3.73, 13.33, 19.0], [0.76, 6.49, 19.0], [0.76, 3.75, 19.0], [3.73, 10.6, 19.0], [3.92, 8.68, 19.0], [0.57, 1.84, 19.0], [3.69, 3.6, 19.0], [0.8, 10.44, 19.0], [0.81, 13.52, 19.01], [3.68, 6.67, 19.01], [2.4, 5.13, 19.15], [2.09, 11.97, 19.15], [2.23, 8.56, 20.36], [2.26, 1.72, 20.36], [5.3, 8.55, 20.54], [5.17, 1.71, 20.54], [5.17, 11.98, 20.88], [5.3, 5.14, 20.88], [2.26, 11.97, 21.07], [2.23, 5.13, 21.07], [2.09, 1.72, 22.27], [2.4, 8.56, 22.27], [3.68, 7.01, 22.42], [0.81, 0.17, 22.42], [0.8, 3.25, 22.42], [3.69, 10.09, 22.42], [0.57, 11.84, 22.42], [3.92, 5.0, 22.42], [3.73, 3.09, 22.43], [0.76, 9.93, 22.43], [3.89, 12.12, 22.43], [0.59, 5.28, 22.43], [0.76, 7.2, 22.43], [3.73, 0.36, 22.43], [5.06, 8.55, 22.55], [5.42, 1.71, 22.55], [2.25, 11.97, 23.8], [2.24, 5.13, 23.8], [5.19, 11.98, 23.96], [5.29, 5.13, 23.96], [2.3, 1.71, 24.31], [2.19, 8.55, 24.31], [5.23, 1.71, 24.47], [5.25, 8.56, 24.47], [2.42, 5.13, 25.71], [2.07, 11.97, 25.71], [0.73, 6.49, 25.84], [3.76, 13.33, 25.84], [3.59, 1.56, 25.84], [0.9, 8.4, 25.84], [3.75, 10.6, 25.84], [0.74, 3.75, 25.84], [0.93, 1.84, 25.84], [3.56, 8.68, 25.84], [0.7, 10.44, 25.85], [3.79, 3.6, 25.85], [3.81, 6.67, 25.85], [0.68, 13.52, 25.85], [5.39, 11.97, 25.99], [5.08, 5.13, 25.99], [5.22, 1.72, 27.2], [5.25, 8.56, 27.2], [2.31, 1.71, 27.39], [2.18, 8.55, 27.39], [2.18, 5.14, 27.72], [2.31, 11.98, 27.72], [5.25, 5.13, 27.91], [5.22, 11.97, 27.91], [5.1, 8.56, 29.17], [5.36, 1.71, 29.16], [0.69, 0.17, 29.22], [3.82, 7.0, 29.23], [3.79, 10.11, 29.26], [0.66, 3.28, 29.27], [3.56, 5.0, 29.26], [0.92, 11.83, 29.25], [0.76, 9.92, 29.23], [3.74, 3.09, 29.23], [0.91, 5.27, 29.29], [3.58, 12.13, 29.28], [3.73, 0.36, 29.25], [0.74, 7.19, 29.24], [2.03, 1.73, 29.32], [2.45, 8.54, 29.32], [5.19, 5.13, 30.68], [5.28, 11.97, 30.62], [2.25, 5.13, 30.84], [2.22, 11.98, 30.78], [5.42, 8.52, 31.22], [5.03, 1.71, 31.21], [2.07, 8.49, 31.25], [2.41, 1.74, 31.25], [5.37, 11.99, 32.54], [5.11, 5.14, 32.57], [3.74, 13.28, 32.67], [0.76, 6.46, 32.8], [0.75, 8.44, 32.85], [3.71, 1.57, 32.85], [0.78, 3.78, 32.66], [3.71, 10.66, 32.48], [3.77, 8.73, 32.28], [0.7, 1.84, 32.28], [3.78, 3.59, 32.74], [0.73, 10.46, 32.54], [0.75, 13.49, 32.35], [3.75, 6.71, 32.56], [2.49, 5.15, 32.83], [2.04, 11.99, 32.81], [2.36, 8.75, 33.79], [2.05, 1.51, 33.77], [5.1, 8.76, 33.8], [5.38, 1.52, 33.78], [5.08, 5.51, 46.3], [0.59, 7.84, 46.37], [5.08, 8.15, 44.21], [0.59, 5.88, 44.17], [5.08, 6.24, 42.05], [0.59, 8.52, 42.05], [5.09, 8.97, 39.87], [0.59, 6.67, 39.94], [5.05, 7.13, 37.86], [0.6, 9.36, 37.66], [5.09, 9.78, 35.53], [0.58, 7.11, 35.77], [5.08, 0.95, 46.3], [0.59, 3.28, 46.37], [5.08, 3.59, 44.21], [0.59, 1.32, 44.17], [5.08, 1.67, 42.05], [0.59, 3.95, 42.05], [5.1, 4.34, 39.94], [0.59, 2.03, 39.93], [5.12, 2.46, 37.81], [0.58, 4.85, 37.82], [4.93, 5.1, 35.56], [0.58, 3.06, 35.72], [5.08, 10.07, 46.3], [0.59, 12.4, 46.37], [5.08, 12.72, 44.21], [0.59, 10.44, 44.17], [5.08, 10.8, 42.05], [0.59, 13.08, 42.05], [5.07, 13.48, 39.86], [0.59, 11.23, 39.84], [5.09, 11.61, 37.59], [0.6, 0.16, 37.71], [5.12, 0.65, 35.57], [0.56, 12.05, 35.32], [2.09, 5.51, 46.3], [3.58, 7.84, 46.37], [2.08, 8.15, 44.21], [3.58, 5.88, 44.17], [2.09, 6.24, 42.05], [3.58, 8.52, 42.05], [2.08, 8.97, 39.87], [3.58, 6.66, 39.96], [2.1, 7.12, 37.86], [3.59, 9.38, 37.69], [2.11, 9.76, 35.52], [3.57, 7.25, 35.75], [2.09, 0.95, 46.3], [3.58, 3.28, 46.37], [2.08, 3.59, 44.21], [3.58, 1.32, 44.17], [2.09, 1.67, 42.05], [3.58, 3.95, 42.05], [2.06, 4.34, 39.94], [3.58, 2.06, 39.9], [2.04, 2.46, 37.81], [3.58, 4.78, 37.88], [2.19, 5.09, 35.59], [3.59, 2.88, 35.78], [2.09, 10.07, 46.3], [3.58, 12.4, 46.37], [2.08, 12.72, 44.21], [3.58, 10.44, 44.17], [2.09, 10.8, 42.05], [3.58, 13.08, 42.05], [2.1, 13.47, 39.86], [3.59, 11.23, 39.84], [2.07, 11.61, 37.6], [3.6, 0.18, 37.67], [2.07, 0.63, 35.57], [3.55, 12.0, 35.39]], "relaxed_positions_A": [[5.23, 12.0, 7.39], [5.25, 5.16, 7.39], [2.25, 12.0, 7.43], [2.23, 5.16, 7.43], [2.05, 1.74, 8.89], [2.44, 8.58, 8.89], [3.79, 7.15, 8.45], [0.7, 0.31, 8.45], [0.7, 3.18, 8.48], [3.79, 10.02, 8.48], [0.72, 11.84, 8.55], [3.76, 5.0, 8.55], [3.76, 3.04, 8.58], [0.72, 9.89, 8.58], [3.75, 12.17, 8.61], [0.73, 5.33, 8.61], [0.7, 7.28, 8.55], [3.78, 0.44, 8.55], [5.09, 8.58, 9.07], [5.39, 1.74, 9.06], [2.24, 12.02, 10.03], [2.25, 5.17, 10.03], [5.24, 11.98, 10.01], [5.23, 5.14, 10.01], [2.51, 1.6, 10.68], [1.98, 8.46, 10.68], [5.17, 1.68, 10.87], [5.3, 8.52, 10.88], [2.45, 5.07, 12.07], [2.04, 11.92, 12.07], [0.72, 6.39, 12.11], [3.77, 13.23, 12.11], [3.63, 1.47, 12.29], [0.86, 8.32, 12.28], [3.72, 10.56, 12.06], [0.76, 3.72, 12.06], [0.95, 1.76, 12.1], [3.54, 8.6, 12.1], [0.71, 10.39, 12.1], [3.78, 3.54, 12.1], [3.84, 6.62, 12.11], [0.64, 13.47, 12.11], [5.36, 11.9, 12.28], [5.11, 5.06, 12.28], [5.22, 1.72, 13.51], [5.25, 8.56, 13.51], [2.31, 1.71, 13.7], [2.18, 8.55, 13.7], [2.18, 5.14, 14.04], [2.31, 11.98, 14.04], [5.25, 5.13, 14.23], [5.22, 11.97, 14.23], [5.08, 8.56, 15.43], [5.39, 1.72, 15.43], [0.68, 0.17, 15.58], [3.81, 7.01, 15.58], [3.79, 10.09, 15.58], [0.7, 3.25, 15.58], [3.56, 5.0, 15.58], [0.93, 11.84, 15.58], [0.74, 9.93, 15.58], [3.75, 3.09, 15.58], [0.9, 5.28, 15.59], [3.59, 12.12, 15.59], [3.76, 0.36, 15.59], [0.73, 7.2, 15.59], [2.07, 1.71, 15.71], [2.42, 8.55, 15.71], [5.25, 5.13, 16.96], [5.23, 11.97, 16.96], [2.19, 5.13, 17.12], [2.3, 11.98, 17.12], [5.29, 8.55, 17.47], [5.19, 1.71, 17.47], [2.24, 8.56, 17.62], [2.25, 1.71, 17.62], [5.42, 11.97, 18.87], [5.06, 5.13, 18.87], [0.59, 8.4, 19.0], [3.89, 1.56, 19.0], [3.73, 13.33, 19.0], [0.76, 6.49, 19.0], [0.76, 3.75, 19.0], [3.73, 10.6, 19.0], [3.92, 8.68, 19.0], [0.57, 1.84, 19.0], [3.69, 3.6, 19.0], [0.8, 10.44, 19.0], [0.81, 13.52, 19.01], [3.68, 6.67, 19.01], [2.4, 5.13, 19.15], [2.09, 11.97, 19.15], [2.23, 8.56, 20.36], [2.26, 1.72, 20.36], [5.3, 8.55, 20.54], [5.17, 1.71, 20.54], [5.17, 11.98, 20.88], [5.3, 5.14, 20.88], [2.26, 11.97, 21.07], [2.23, 5.13, 21.07], [2.09, 1.72, 22.27], [2.4, 8.56, 22.27], [3.68, 7.01, 22.42], [0.81, 0.17, 22.42], [0.8, 3.25, 22.42], [3.69, 10.09, 22.42], [0.57, 11.84, 22.42], [3.92, 5.0, 22.42], [3.73, 3.09, 22.43], [0.76, 9.93, 22.43], [3.89, 12.12, 22.43], [0.59, 5.28, 22.43], [0.76, 7.2, 22.43], [3.73, 0.36, 22.43], [5.06, 8.55, 22.55], [5.42, 1.71, 22.55], [2.25, 11.97, 23.8], [2.24, 5.13, 23.8], [5.19, 11.98, 23.96], [5.29, 5.13, 23.96], [2.3, 1.71, 24.31], [2.19, 8.55, 24.31], [5.23, 1.71, 24.47], [5.25, 8.56, 24.47], [2.42, 5.13, 25.71], [2.07, 11.97, 25.71], [0.73, 6.49, 25.84], [3.76, 13.33, 25.84], [3.59, 1.56, 25.84], [0.9, 8.4, 25.84], [3.75, 10.6, 25.84], [0.74, 3.75, 25.84], [0.93, 1.84, 25.84], [3.56, 8.68, 25.84], [0.7, 10.44, 25.85], [3.79, 3.6, 25.85], [3.81, 6.67, 25.85], [0.68, 13.52, 25.85], [5.39, 11.97, 25.99], [5.08, 5.13, 25.99], [5.22, 1.72, 27.2], [5.25, 8.56, 27.2], [2.31, 1.71, 27.39], [2.18, 8.55, 27.39], [2.18, 5.14, 27.72], [2.31, 11.98, 27.72], [5.25, 5.13, 27.91], [5.22, 11.97, 27.91], [5.11, 8.55, 29.16], [5.36, 1.71, 29.15], [0.7, 0.17, 29.23], [3.83, 6.99, 29.23], [3.8, 10.1, 29.27], [0.65, 3.27, 29.28], [3.56, 5.0, 29.26], [0.92, 11.83, 29.25], [0.76, 9.92, 29.26], [3.75, 3.09, 29.24], [0.91, 5.27, 29.29], [3.58, 12.11, 29.29], [3.73, 0.35, 29.28], [0.73, 7.17, 29.25], [2.04, 1.73, 29.32], [2.45, 8.54, 29.33], [5.2, 5.13, 30.67], [5.29, 11.98, 30.63], [2.25, 5.14, 30.85], [2.22, 11.99, 30.79], [5.41, 8.5, 31.24], [5.09, 1.72, 31.22], [2.13, 8.46, 31.27], [2.34, 1.78, 31.26], [5.37, 11.98, 32.54], [5.18, 5.14, 32.54], [3.74, 13.3, 32.64], [0.79, 6.46, 32.85], [0.77, 8.43, 32.82], [3.69, 1.55, 32.79], [0.82, 3.77, 32.75], [3.7, 10.64, 32.52], [3.8, 8.73, 32.38], [0.67, 1.84, 32.41], [3.84, 3.59, 32.76], [0.76, 10.46, 32.54], [0.77, 13.49, 32.44], [3.8, 6.7, 32.66], [2.56, 5.14, 32.87], [2.04, 11.98, 32.87], [2.34, 8.74, 33.86], [2.1, 1.52, 33.85], [5.17, 8.77, 33.87], [5.32, 1.52, 33.85], [5.05, 5.46, 46.37], [0.56, 7.79, 46.44], [5.05, 8.1, 44.29], [0.56, 5.83, 44.25], [5.05, 6.18, 42.12], [0.56, 8.46, 42.12], [5.07, 8.95, 39.96], [0.56, 6.63, 40.03], [5.01, 7.15, 37.97], [0.58, 9.4, 37.73], [5.04, 9.76, 35.61], [0.55, 7.14, 35.9], [5.05, 0.9, 46.37], [0.56, 3.22, 46.44], [5.05, 3.54, 44.29], [0.56, 1.26, 44.25], [5.05, 1.62, 42.12], [0.56, 3.9, 42.12], [5.08, 4.31, 40.0], [0.56, 1.99, 40.03], [5.1, 2.48, 37.92], [0.55, 4.89, 37.86], [4.9, 5.1, 35.66], [0.54, 3.02, 35.84], [5.05, 10.02, 46.37], [0.56, 12.35, 46.44], [5.05, 12.66, 44.29], [0.56, 10.39, 44.25], [5.05, 10.75, 42.12], [0.56, 13.03, 42.12], [5.02, 13.46, 39.94], [0.57, 11.23, 39.91], [5.05, 11.63, 37.67], [0.57, 0.15, 37.81], [5.15, 0.66, 35.65], [0.56, 12.01, 35.41], [2.06, 5.46, 46.37], [3.55, 7.79, 46.44], [2.06, 8.1, 44.29], [3.56, 5.83, 44.25], [2.06, 6.18, 42.12], [3.55, 8.46, 42.12], [2.05, 8.95, 39.96], [3.56, 6.62, 40.05], [2.08, 7.16, 37.98], [3.57, 9.4, 37.78], [2.13, 9.75, 35.6], [3.53, 7.26, 35.85], [2.06, 0.9, 46.37], [3.55, 3.22, 46.44], [2.06, 3.54, 44.29], [3.56, 1.26, 44.25], [2.06, 1.62, 42.12], [3.55, 3.9, 42.12], [2.01, 4.31, 40.0], [3.55, 2.04, 39.99], [2.0, 2.47, 37.93], [3.53, 4.8, 37.95], [2.14, 5.09, 35.61], [3.54, 2.88, 35.9], [2.06, 10.02, 46.37], [3.55, 12.35, 46.44], [2.06, 12.66, 44.29], [3.56, 10.39, 44.25], [2.06, 10.75, 42.12], [3.55, 13.03, 42.12], [2.1, 13.46, 39.94], [3.56, 11.21, 39.93], [2.08, 11.63, 37.67], [3.57, 0.22, 37.72], [1.99, 0.66, 35.65], [3.54, 12.03, 35.44]], "largest_force_eV_per_A": 0.062}, "notes_on_the_results": {"known_limit": "Against measurements of liquid metals on crystals with a gap, this method's works of separation did worse than predicting no change. They are those of ideal, clean faces, and can be many times the measured ones, above all on diamond, SiC and nitrides. Our DFT code often warns that a k-mesh, which is shifted off Γ, lacks the crystal's symmetry. For 107 bulk crystals with that warning, the HSE06 gaps were within 0.1 eV of VASP's. Its effect on the slabs is untested. ", "warnings": ["Alone, the slab of NbO₂ has states deep in its gap, as a face that isn't fully reconstructed does. Its bare levels, the dipole and the work may therefore be far from a real surface's, and so may the line-up where the crystals hardly bond.", "The calculated cell of CuAu differs in shape from its measured one by over 5%, so the fit and the strains may not be the real crystal's."]}, "run_times": ["structure search with the learned potential PET-MAD and D3 (264 atoms): 658 s on 16 vCPUs (AMD EPYC).", "r²SCAN+rVV10 potentials and edges of a bulk crystal in our DFT code (48 atoms): 22 s on 16 vCPUs (AMD EPYC).", "HSE06 band edges of a bulk crystal in our DFT code (48 atoms): 22 s on 60 vCPUs (AMD EPYC).", "r²SCAN+rVV10 relaxation of a slab in our DFT code, 6 runs (72 to 264 atoms): 163 to 3,795 s each on 16 vCPUs (AMD EPYC, Intel Xeon).", "r²SCAN+rVV10 single point of a slab in our DFT code, 2 runs (264 atoms): 500 to 734 s each on 60 vCPUs (Intel Xeon).", "r²SCAN+rVV10 single point of a slab in our DFT code, 3 runs (72 to 192 atoms): 105 to 330 s each on 16 vCPUs (AMD EPYC, Intel Xeon)."]}